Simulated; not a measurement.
{"subject": "a clean grain boundary", "material": "Ta (bcc)", "boundary": "Σ33 (441)[1-10] symmetric tilt boundary", "method": "Plane-wave PAW DFT in our DFT code, at 0 K, without vibrations or spin–orbit coupling. The cell is a periodic bicrystal of 174 atoms, with two equivalent boundaries about 13 Å apart. r²SCAN relaxed its atoms (to 0.01 eV/Å, from a shaken start in place of the program's test for saddles) and its third vector, with the other two held at r²SCAN's bulk lattice. The boundary's energy is the bicrystal's excess over the perfect crystal, on the same k-points in the plane. The work of separation is the energy to part one boundary into two faces in the same repeat, so it has no plastic work and no larger reconstruction. The faces are as the cut leaves them, and may keep part of the boundary. r²SCAN relaxed the faces on a coarser mesh, and their energy is on the bicrystal's. The values in PBEsol and RPBE are single points on r²SCAN's structures, scaled evenly to each method's own bulk volume. The bicrystal's mesh has 28 k-points, a Gaussian smearing of 0.15 eV is extrapolated to none, and the smooth cutoff's middle is 450 eV in r²SCAN, 450 eV in PBEsol and 450 eV in RPBE. The search for lower electronic states was on for these energies.", "search": "Potentials only proposed the structures. 4,170 trials, many with annealing, varied the grains' slide and the boundary's number of atoms, in repeats of up to 2 coincidence cells. Most ran on the learned potential NEP89, and the learned potential PET-MAD ranked the best. The first two searches, which were independent, ended on the same energy. r²SCAN relaxed 8 candidates, and this is the lowest that ended soundly, or the simplest within 0.003 J/m² plus 0.7% of it. The cut is the weakest that the potential found among 141 flat and wavy ones, with the two weakest compared in r²SCAN.", "lab_check": "This sort missed its lab check, of clean boundaries in metals. The median of three of our higher-energy boundaries stood for a polycrystal. The energies were measured hot, and ours are at 0 K. Works of separation are unchecked.", "our_tests": "These are of samples from all our crystals. Of 62 boundaries searched again, about three times as long and from other seeds, 4 fell by 3 to 5% in energy and no other by over 1%. In 30, grains 1.7 times as thick changed the energy by 1.3% on average (at most 6.5%), and the excess volume by 0.03 Å (10% of its mean). Relaxing 13 again, with no symmetry and the program's own tolerances and test for saddles, left 12 within 0.5%, while one grain of the other transformed. On six, VASP's r²SCAN was within 3% of our DFT code's in the work of separation, and in the energy within 4%, or 0.003 J/m² for a twin of 0.02.", "doubts": ["Some of these results are doubtful; see the notes after them."], "geometry": {"relation": "The upper grain is the lower one turned by 180° about the boundary's normal.", "disorientation_deg": 20.1, "lower_grain's_directions": {"x": "[1-10]", "y": "[11-8]"}, "r²SCAN_lattice_constants_A": [3.305, 3.305, 3.305], "in_series": ["symmetric tilt about [1-10], at 159.9° (the tilt angle, which is 0° on (001))"]}, "boundary_energy_J_m2": {"r²SCAN": 1.294, "PBEsol": 1.331, "RPBE": 1.207}, "work_of_separation_J_m2": {"r²SCAN": 4.25, "PBEsol": 4.29, "RPBE": 3.62}, "agreement": "The methods agree on the sign of the boundary's energy, and span 10% of r²SCAN's value. The methods agree on the sign of the work of separation, and span 16% of r²SCAN's value.", "r²SCAN_plain_faces": {"about": "r²SCAN relaxed the perfect crystal's slab, 14 Å thick or more and in its smallest repeat, at the flat cut on this plane that the potential found weakest. Where the grains' planes differ, it's the mean of their two slabs. The work to those faces is the work of that cleaving less the boundary's energy.", "work_of_cleaving_the_perfect_crystal_J_m2": 5.55, "work_of_separation_to_those_faces_J_m2": 4.26}, "r²SCAN_form": {"about": "A bond joins atoms within 3.99 Å. An atom is disturbed if its nearest shells, of twelve or more atoms, lie, as a root mean square, over a tenth of the shortest bond from their places in either grain. A hole's radius is the distance from its middle to the nearest nucleus. Counts are for one boundary.", "excess_volume_A3_per_A2": 0.1, "repeat_in_coincidence_cells": 2, "repeat's_area_A2": 125.5, "the_boundary's_plane_is": "no mirror or glide plane", "disturbed_atoms_per_nm2": 35.9, "net_bonds_missing_per_nm2": 3.2, "bonds_cut_in_separation_per_nm2": 55.8, "shortest_distances_A": {"bicrystal": {"Ta–Ta": 2.62}, "bulk": {"Ta–Ta": 2.86}}, "roomiest_hole's_radius_A": {"bicrystal": 2.19, "bulk": 1.85}}, "r²SCAN_sites": {"about": "The 12 most disturbed of the boundary's unlike sites, and then the bulk's.", "columns": ["element", "height_over_the_boundary_A", "in_each_repeat", "bonds", "shortest_bond_A", "mean_bond_A", "voronoi_volume_A3", "bader_charge_e"], "rows": [["Ta", 0.11, 1, 12, 2.74, 2.91, 17.1, -0.17], ["Ta", 0.19, 1, 15, 2.63, 3.22, 19.9, 0.12], ["Ta", 0.03, 1, 15, 2.63, 3.22, 19.9, 0.12], ["Ta", -0.85, 1, 15, 2.88, 3.2, 20.3, 0.23], ["Ta", 1.07, 1, 15, 2.88, 3.2, 20.3, 0.24], ["Ta", -0.69, 1, 13, 2.67, 2.97, 17.3, -0.04], ["Ta", -0.76, 1, 13, 2.68, 3.02, 17.3, -0.21], ["Ta", 0.98, 1, 13, 2.67, 3.02, 17.3, -0.21], ["Ta", 0.9, 1, 13, 2.68, 2.97, 17.3, -0.04], ["Ta", 2.35, 1, 13, 2.63, 3.09, 18.1, -0.31], ["Ta", -2.14, 1, 13, 2.63, 3.09, 18.1, -0.31], ["Ta", -2.27, 1, 16, 2.83, 3.19, 19.4, 0.22], ["Ta", "bulk", null, 14, 2.86, 3.05, 18.0, 0.0]]}, "r²SCAN_other_forms": [{"repeat_in_coincidence_cells": 2, "boundary_energy_J_m2": 1.298, "excess_volume_A3_per_A2": 0.11}, {"repeat_in_coincidence_cells": 1, "boundary_energy_J_m2": 1.315, "excess_volume_A3_per_A2": 0.11}], "r²SCAN_structure": {"about": "The relaxed bicrystal, in Cartesian Å. One boundary lies at z = 12.61, and the other at about 0.", "cell": [[9.347, 0.0, 0.0], [-2.337, 13.424, 0.0], [0.0, 0.0, 25.229]], "atoms": ["Ta 2.83 9.06 0.03", "Ta 5.84 9.00 0.11", "Ta -0.50 9.06 0.19", "Ta 7.07 6.59 0.90", "Ta 2.26 6.52 0.98", "Ta 7.02 11.54 1.07", "Ta -0.03 4.71 1.22", "Ta 4.69 4.74 1.25", "Ta 7.01 3.16 1.26", "Ta 2.32 3.16 1.28", "Ta 0.00 1.51 1.28", "Ta 4.67 1.54 1.30", "Ta -0.02 13.33 1.34", "Ta 4.67 13.34 1.40", "Ta 2.32 11.77 1.44", "Ta 4.59 10.33 2.15", "Ta 0.02 10.46 2.35", "Ta 4.64 7.28 2.50", "Ta 7.06 8.79 2.62", "Ta 2.21 8.74 2.66", "Ta -0.03 7.02 2.83", "Ta 7.00 5.28 3.29", "Ta 2.33 5.23 3.31", "Ta 4.67 3.47 3.53", "Ta -0.02 3.50 3.55", "Ta 2.31 1.87 3.66", "Ta 7.02 1.87 3.67", "Ta -0.03 0.29 3.83", "Ta 4.67 0.32 3.86", "Ta 4.64 12.21 4.18", "Ta 0.01 12.29 4.25", "Ta 2.33 10.66 4.53", "Ta 6.99 10.70 4.54", "Ta 4.67 9.00 4.82", "Ta -0.02 8.98 4.91", "Ta 2.31 7.36 5.16", "Ta 7.00 7.37 5.16", "Ta 4.66 5.75 5.34", "Ta -0.02 5.71 5.45", "Ta 7.00 4.04 5.73", "Ta 2.32 4.02 5.75", "Ta 4.67 2.37 6.00", "Ta -0.02 2.38 6.02", "Ta 7.00 0.77 6.25", "Ta 2.32 0.79 6.28", "Ta 2.33 12.64 6.56", "Ta 7.00 12.65 6.56", "Ta 4.66 11.04 6.80", "Ta -0.01 11.06 6.84", "Ta 7.00 9.40 7.08", "Ta 2.32 9.39 7.10", "Ta 4.65 7.71 7.38", "Ta -0.02 7.69 7.50", "Ta 2.33 6.06 7.67", "Ta 6.99 6.06 7.68", "Ta 4.65 4.44 7.92", "Ta -0.01 4.42 8.02", "Ta 2.32 2.73 8.30", "Ta 7.01 2.76 8.30", "Ta 4.68 1.14 8.58", "Ta -0.04 1.20 8.65", "Ta 4.67 13.09 8.96", "Ta -0.02 13.14 9.01", "Ta 7.00 11.56 9.16", "Ta 2.33 11.55 9.17", "Ta 4.66 9.91 9.28", "Ta -0.01 9.97 9.30", "Ta 7.01 8.20 9.52", "Ta 2.32 8.15 9.54", "Ta 4.65 6.41 10.00", "Ta 6.89 4.68 10.18", "Ta 2.39 4.64 10.21", "Ta -0.04 6.12 10.35", "Ta 4.70 2.97 10.48", "Ta -0.08 3.09 10.68", "Ta 6.99 1.64 11.38", "Ta 0.00 0.09 11.43", "Ta 4.65 0.08 11.50", "Ta 4.66 11.90 11.52", "Ta 0.01 11.90 11.56", "Ta 7.01 10.27 11.56", "Ta 2.33 10.26 11.56", "Ta 0.01 8.67 11.57", "Ta 4.65 8.72 11.61", "Ta 2.35 1.89 11.76", "Ta 6.93 6.90 11.86", "Ta 2.40 6.83 11.93", "Ta 4.18 4.36 12.64", "Ta 1.17 4.42 12.72", "Ta 7.51 4.36 12.80", "Ta -0.06 6.83 13.51", "Ta 4.75 6.90 13.59", "Ta -0.01 1.89 13.68", "Ta 7.04 8.72 13.84", "Ta 2.32 8.68 13.86", "Ta 0.00 10.27 13.87", "Ta 4.69 10.26 13.89", "Ta 7.01 11.92 13.90", "Ta 2.35 11.89 13.92", "Ta 7.03 0.09 13.95", "Ta 2.34 0.09 14.01", "Ta 4.69 1.65 14.06", "Ta 2.42 3.10 14.77", "Ta 6.99 2.97 14.97", "Ta 2.37 6.14 15.11", "Ta -0.04 4.64 15.23", "Ta 4.80 4.68 15.27", "Ta 7.04 6.40 15.44", "Ta 0.01 8.15 15.90", "Ta 4.68 8.20 15.93", "Ta 2.34 9.95 16.15", "Ta 7.03 9.92 16.16", "Ta 4.70 11.55 16.27", "Ta -0.01 11.55 16.29", "Ta 7.04 13.14 16.45", "Ta 2.34 13.10 16.48", "Ta 2.37 1.21 16.79", "Ta 7.00 1.13 16.87", "Ta 4.68 2.76 17.14", "Ta 0.02 2.72 17.15", "Ta 2.34 4.42 17.43", "Ta 7.04 4.44 17.52", "Ta 4.70 6.06 17.77", "Ta 0.01 6.06 17.77", "Ta 2.35 7.68 17.95", "Ta 7.03 7.72 18.06", "Ta 0.01 9.39 18.35", "Ta 4.69 9.40 18.36", "Ta 2.34 11.05 18.61", "Ta 7.03 11.04 18.64", "Ta 0.01 12.66 18.87", "Ta 4.69 12.63 18.90", "Ta 4.68 0.79 19.18", "Ta 0.01 0.77 19.18", "Ta 2.35 2.39 19.42", "Ta 7.02 2.36 19.45", "Ta 0.01 4.02 19.70", "Ta 4.69 4.04 19.71", "Ta 2.36 5.71 20.00", "Ta 7.03 5.74 20.12", "Ta 4.68 7.37 20.29", "Ta 0.02 7.36 20.29", "Ta 2.36 8.98 20.54", "Ta 7.02 9.00 20.63", "Ta 4.70 10.70 20.91", "Ta 0.00 10.66 20.91", "Ta 2.33 12.28 21.19", "Ta 7.05 12.22 21.26", "Ta 2.34 0.33 21.57", "Ta 7.03 0.28 21.62", "Ta 0.01 1.86 21.77", "Ta 4.68 1.87 21.79", "Ta 2.35 3.51 21.89", "Ta 7.02 3.45 21.91", "Ta 0.00 5.23 22.13", "Ta 4.69 5.28 22.15", "Ta 2.36 7.02 22.62", "Ta 0.12 8.75 22.79", "Ta 4.63 8.78 22.83", "Ta 7.05 7.30 22.96", "Ta 2.31 10.45 23.09", "Ta 7.09 10.33 23.29", "Ta 0.02 11.78 23.99", "Ta 7.01 13.33 24.04", "Ta 2.36 13.34 24.11", "Ta 2.35 1.53 24.13", "Ta 7.01 1.52 24.17", "Ta 0.00 3.15 24.17", "Ta 4.68 3.16 24.18", "Ta 7.00 4.75 24.19", "Ta 2.37 4.70 24.23", "Ta 4.66 11.53 24.38", "Ta 0.08 6.52 24.47", "Ta 4.61 6.59 24.54"]}, "notes_on_the_results": {"doubts": ["The grains are distorted even in their middles (an atom's neighbours lie up to 0.22 Å from their places), so the two boundaries interact. ", "Its other forms may differ from it only in their grains' thickness."]}, "run_times": ["search for the boundary's low forms, on the learned potential NEP89 (in LAMMPS) and the learned potential PET-MAD, 2 runs: 690 to 951 s each on 16 vCPUs (AMD EPYC, Intel Xeon).", "r²SCAN relaxation of the bulk, in our DFT code (1 atoms): 16 s on 16 vCPUs (AMD EPYC).", "r²SCAN relaxation of one form of the boundary, with single points of it and of the perfect crystal, in our DFT code, 3 runs (172 to 174 atoms): 855 to 2,009 s each on 32 vCPUs (AMD EPYC 9755, Intel Xeon).", "r²SCAN relaxation of one form of the boundary, with single points of it and of the perfect crystal, in our DFT code, 4 runs (84 to 94 atoms): 786 to 1,087 s each on 16 vCPUs (Intel Xeon, Intel Xeon Platinum 8488C).", "r²SCAN relaxation of one form of the boundary, with single points of it and of the perfect crystal, in our DFT code (88 atoms): 43 s on one H100.", "r²SCAN single points of the bicrystal and the perfect crystal, in our DFT code, 3 runs (90 to 174 atoms): 87 to 228 s each on one H100.", "search for the weakest cut, on the learned potential PET-MAD (174 atoms): 177 s on 16 vCPUs (Intel Xeon).", "r²SCAN relaxation and single point of the cleaved cell, in our DFT code, 3 runs (49 to 174 atoms): 52 to 512 s each on one H100.", "PBEsol relaxation of the bulk, in our DFT code (1 atoms): 15 s on 16 vCPUs (AMD EPYC).", "PBEsol single points of the bicrystal and the perfect crystal, in our DFT code (174 atoms): 103 s on one H100.", "PBEsol single point of the cleaved cell, in our DFT code (174 atoms): 91 s on one H100.", "RPBE relaxation of the bulk, in our DFT code (1 atoms): 19 s on 16 vCPUs (AMD EPYC).", "RPBE single points of the bicrystal and the perfect crystal, in our DFT code (174 atoms): 104 s on one H100.", "RPBE single point of the cleaved cell, in our DFT code (174 atoms): 72 s on one H100.", "search for the perfect crystal's weakest flat cut, on the learned potential PET-MAD (49 atoms): 30 s on 8 vCPUs (AMD EPYC)."]}